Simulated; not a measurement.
{"formula": "Ag3SbTe4", "space_group": "C2/m", "property": "surface energy and work function", "of": {"face": "(1 1 0)", "termination": "half a plane of Ag, with 2 Te at 1.66 Å beneath it as cut"}, "method": {"name": "r²SCAN+rVV10 on a slab", "program": "dft", "known_error": "In our r²SCAN tests, work functions were 0.2 eV too low on average and up to 0.7 (37 faces of 16 crystals), and five elements' mean surface energies within 21% of measurement; compounds' are untested."}, "notes": ["The surface stress is rough: in our test on one face of a metal, it went from 0.8 to 1.9 N/m with the mesh and the thickness.", "The cut leaves half of one plane on each side, and a face that ends in a whole plane can have very different values.", "The cut breaks 19.5 Ag–Te (2.79 to 3.19 Å) bonds per nm², for the two new faces together.", "The slab is bare and stoichiometric. A learned potential (PET-OMat) chose its cut and starting positions, from which r²SCAN+rVV10 relaxed it. A reconstruction may have been missed, and no other thickness was tried.", "The values leave out spin–orbit coupling."], "caution": "Some of these results are doubtful; see the notes after them.", "structure": {"cell": {"a": 11.75, "b": 8.359, "c": 4.264, "beta": 90.61}, "sites": [["Ag", "2a", 0, 0, 0], ["Ag", "4f", 0.25, 0.25, 0.5], ["Sb", "2b", 0, 0.5, 0], ["Te", "4h", 0, 0.2413, 0.5], ["Te", "4i", 0.2449, 0, 0.9336]], "relaxed_in": "r²SCAN+rVV10", "starting_structure": "a calculated one from the Alexandria database", "slab": {"atoms": 32, "thickness_A": 13.6, "surface_cell": {"a": 8.34, "b": 8.41, "gamma": 118.8}}}, "values": {"surface_energy_J_per_m2": 0.47, "work_function_eV": 4.96, "tensile_surface_stress_averaged_over_directions_N_per_m": -0.3, "outer_atoms_move_out_from_slab_middle_A": {"Ag": {"least": -1.64, "greatest": -1.18}}}, "ground_state": {"method": "r²SCAN+rVV10", "program": "dft", "energy_above_hull_meV_per_atom": 22, "magnetic_order": "none"}, "notes_on_the_results": {"notes": ["Relaxing forms new Ag–Ag bonds of 2.85 Å.", "It moves Ag atoms by up to 1.8 Å, so the values are of a face that has rearranged, and may no longer end as it was cut.", "The remaining notes are on the crystal's structure and ground state.", "Learned potentials relaxed some other structures of this formula and put them higher, and DFT didn't calculate them, so one may still be lower."]}, "run_times": {"this_property": ["The learned potential PET-OMat, first guess at the structure, which DFT may not use (8 atoms): 9 s on 4 vCPUs (Intel Xeon).", "The learned potential PET-OMat, screening and relaxations of candidate slabs, 3 runs (at most 112 atoms): from 95 s (1 face) to 5.7 min (13 faces) on 16 vCPUs (AMD EPYC), summing to 10 min.", "r²SCAN+rVV10 relaxation in a fixed cell (32 atoms, 25 k-points, cell with vacuum, 6 steps): 5 s on one H100 GPU.", "r²SCAN+rVV10 single point, 2 runs: 38 s (32 atoms, 49 k-points, cell with vacuum) and 77 s (16 atoms, 490 k-points) on 16 vCPUs (Intel Xeon).", "r²SCAN+rVV10 single point, 2 runs (8 atoms): 65 s (1,078 k-points) and 5.8 min (1,092 k-points) on 4 vCPUs (AMD EPYC).", "r²SCAN+rVV10 relaxation in a fixed cell, 2 runs (cell with vacuum): 59 s (24 atoms, 45 k-points, 5 steps) and 1.7 min (32 atoms, 25 k-points, 9 steps) on 16 vCPUs (AMD EPYC).", "r²SCAN+rVV10 single point, 2 runs (cell with vacuum): 55 s (24 atoms, 91 k-points) and 63 s (32 atoms, 49 k-points) on 16 vCPUs (AMD EPYC).", "Together these used 4.9 vCPU-hours and 5 s of an H100.", "These runs were for 3 cuts of its faces together."]}}